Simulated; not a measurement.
{"material": "amorphous SiO₂/largely crystalline HfO₂ with an oxide layer of Sr, at 3.6×10¹⁴ cations/cm²", "family": "thinner and thicker dipole layers between amorphous silica and largely crystalline hafnia", "design": {"dopant": "Sr", "codopant": null, "share": 50, "cations": 4}, "added_cations_1e14_per_cm2": {"Sr": 3.63}, "method": "Learned potentials made this structure. NEP89 quenched the two films, and PET-MAD relaxed them, and then, with every mass set to 25 u, melted the middle of the stack at 5000 K, held it at 3200 K for 4.5 ps, cooled it to 1400 K in 9 ps and then to 100 K, and relaxed it. r²SCAN at 500 eV (PAW, Γ point, dipole correction) then relaxed it for up to 12 steps, towards 0.12 eV/Å. Atoms tagged 0 stayed where the potentials put them, and those tagged 2 moved as one body. The undoped stacks' and crystalline oxides' values were calculated beforehand in the DFT code, with the same PAW files. A threshold shift is the vacuum step of a blank, which is the same stack with a layer of HfO₂, less this stack's. The blank's layer has as many cations as this one. What HSE06 adds to the blank is taken from a blank with eight. No cell was tested for whether bonds still join the silica to the hafnia.", "check_against_measurements": "At this dose the method failed its check. With La, Al and Y, mean shifts from the blank were 0.165 V off, where predicting no shift gives 0.166, though the three came out in the measured order. From the stack with no layer, which wasn't the check's zero, they were 0.05 V off. The measured values were interpolated or scaled from other doses, and the other elements and quantities are unchecked at this one. Measured with Sr alone, in other stacks: the most negative of five caps of unknown dose (Kirsch et al., Applied Physics Letters, 2008), whose shifts were 0.25 to 0.6 V in size (Sivasubramani et al., VLSI Symposium 2007).", "limits": "There is no silicon channel, gate metal or fixed charge, and the layer was put at the interface by hand. The potentials have no explicit long-range electrostatics. PET-MAD's energies favour large dipoles more than r²SCAN's do, so it probably exaggerates differences between layers. The slab's free faces can set its gap. The melt's height is fixed by an assumed volume for each oxide, which the added thickness mostly repeats.", "note": "This is one small glass. Its step scatters from glass to glass by 0.6 to 1.2 V, depending on the layer, so only the mean of many is a prediction. A state's shares are as the DFT code divides it among the atoms, and another division would give other shares.", "zero_of_the_shifts": "The blank only adds HfO₂ to HfO₂, which should shift nothing, yet its vacuum step lies 0.21 ± 0.05 V from that of the stack with no layer, for an unknown cause. So the zero of these shifts is unsure by about that much, and those from the blank were mostly more negative than the measured ones.", "threshold_shift_of_all_cells_V": {"mean": -0.639, "standard_error": 0.076, "cells": 128, "mean_from_the_stack_with_no_layer": -0.425}, "r2SCAN": {"vacuum_step_hafnia_less_silica_eV": -0.635, "slab_gap_eV": 4.142, "highest_filled_state_shares": {"O": 0.95, "Si": 0.04, "Hf": 0.0, "Sr": 0.01}, "lowest_empty_state_shares": {"O": 0.62, "Si": 0.11, "Hf": 0.2, "Sr": 0.07}, "threshold_shift_V": -0.285, "largest_force_left_eV_per_angstrom": 0.115, "dopants": {"Sr": {"effective_coordination_number": 5.3, "oxygen_bond_angstrom": 2.557, "share_of_its_oxygens_on_Si": 0.45, "share_of_its_oxygens_on_Hf": 0.73}}, "Si_O_Si_bridges": 42, "oxygens_on_one_Si": 12, "O_O_bonds": 0}, "structure_from_the_learned_potentials": {"cell_angstrom": [10.5, 10.5, 28.0], "elements": "O Si O Si O O O O O O Si O Si O O O O Si O Si O O O Si O O Si O O O O Si Si Si O O Si O Si O O O O O O O Si Si Si O Si O Si Si O Si O O O O Si O Si Si O O O O O O Si O O Hf O O Hf Hf Hf Hf O Hf O O Hf O Hf Hf Hf Hf O Hf O O O Hf O O Hf Hf O O O O O O O O O O O Hf Hf O O O O O Hf O Hf Hf O Hf Hf O O O Hf O O O O O O O Hf O O O O O O O Sr O O Sr Sr O Sr O", "tags": "01110011101001001010010001100110000011100011000111010000011110111111101121121222211212222111122112211222212212121121222121121112222112111112121111111111", "positions_angstrom": [[3.092, 1.121, 7.664], [8.965, 5.663, 11.398], [5.441, 5.599, 9.688], [6.222, 10.162, 10.787], [2.183, 6.984, 5.872], [3.866, 6.94, 7.913], [1.96, 2.202, 9.69], [10.336, 6.246, 10.675], [2.924, 0.838, 11.75], [9.058, 6.115, 8.582], [3.177, 10.073, 10.707], [5.565, 9.463, 7.505], [1.804, 0.98, 8.629], [0.124, 4.227, 8.974], [3.583, 2.873, 5.85], [0.832, 9.074, 6.511], [4.398, 1.633, 15.115], [8.568, 6.41, 7.071], [2.069, 10.134, 9.532], [7.041, 9.083, 8.067], [3.903, 4.361, 8.147], [2.861, 8.687, 11.59], [1.005, 6.893, 8.184], [4.42, 4.039, 6.632], [9.868, 6.897, 6.182], [6.006, 9.935, 12.35], [8.797, 1.027, 11.244], [9.535, 0.22, 5.503], [8.294, 2.97, 8.132], [1.052, 2.652, 12.133], [4.678, 10.26, 10.162], [8.001, 0.454, 6.036], [0.483, 0.132, 6.238], [3.167, 1.306, 6.058], [6.786, 10.088, 5.298], [8.024, 4.979, 6.449], [3.833, 4.633, 12.653], [7.508, 6.43, 11.212], [8.1, 2.624, 15.57], [7.524, 7.674, 7.313], [7.779, 2.079, 5.857], [0.487, 0.898, 7.684], [6.94, 9.125, 9.694], [3.073, 6.086, 12.675], [7.997, 10.326, 7.565], [5.934, 3.531, 6.839], [3.774, 6.914, 6.269], [9.28, 3.327, 9.415], [2.313, 2.326, 11.26], [7.727, 7.753, 14.959], [7.532, 3.424, 6.781], [5.443, 4.932, 12.252], [3.947, 5.738, 9.02], [5.308, 9.598, 5.908], [4.627, 8.132, 5.557], [0.841, 7.464, 6.66], [4.285, 0.281, 5.491], [9.588, 1.879, 10.077], [7.143, 1.089, 10.765], [9.191, 10.076, 11.67], [4.112, 3.185, 15.484], [4.343, 5.45, 5.804], [0.056, 5.884, 9.099], [5.958, 6.093, 11.136], [8.622, 4.206, 10.668], [5.009, 7.362, 11.481], [3.426, 3.517, 11.524], [2.93, 6.252, 10.18], [1.078, 0.69, 14.58], [1.712, 0.873, 5.426], [3.398, 7.152, 11.472], [9.513, 1.822, 15.59], [3.711, 3.036, 20.696], [6.705, 8.174, 16.809], [5.364, 6.746, 17.448], [8.912, 8.282, 22.65], [0.67, 0.414, 16.6], [10.209, 3.031, 22.278], [2.297, 8.284, 21.177], [4.961, 3.032, 22.28], [6.432, 10.032, 20.888], [5.83, 0.6, 16.442], [5.307, 9.496, 17.86], [8.961, 6.53, 20.692], [8.771, 10.156, 18.485], [8.911, 1.284, 22.65], [10.208, 6.531, 22.278], [10.21, 10.03, 22.279], [7.546, 1.281, 21.175], [9.057, 2.972, 18.63], [2.775, 8.246, 19.004], [3.552, 3.01, 18.613], [8.849, 1.933, 12.665], [8.961, 10.03, 20.693], [3.663, 8.284, 22.654], [6.44, 4.846, 17.522], [10.209, 1.311, 18.158], [3.662, 4.788, 22.654], [2.296, 4.784, 21.179], [3.592, 6.384, 18.46], [10.226, 9.352, 17.262], [0.853, 4.782, 22.7], [3.662, 1.285, 22.653], [8.912, 4.783, 22.651], [1.184, 6.533, 20.889], [0.799, 3.827, 14.735], [8.962, 3.032, 20.692], [6.105, 8.281, 22.698], [5.422, 3.94, 16.015], [6.434, 3.031, 20.889], [2.892, 3.333, 16.59], [4.96, 10.031, 22.279], [1.204, 4.777, 16.413], [7.834, 8.347, 18.744], [6.104, 1.281, 22.701], [7.631, 10.164, 16.813], [1.183, 3.032, 20.891], [1.183, 10.034, 20.89], [7.547, 4.781, 21.175], [7.786, 1.317, 19.109], [2.296, 1.283, 21.179], [8.719, 6.013, 14.903], [10.409, 4.22, 17.824], [7.546, 8.282, 21.175], [3.561, 10.097, 18.519], [2.515, 6.202, 16.846], [4.767, 1.541, 17.916], [3.711, 10.033, 20.695], [4.96, 6.531, 22.278], [6.432, 6.531, 20.888], [3.712, 6.534, 20.694], [10.375, 6.213, 15.867], [2.388, 4.744, 19.063], [0.854, 8.282, 22.702], [7.784, 4.631, 19.069], [2.477, 1.321, 19.107], [0.106, 2.266, 13.822], [7.772, 6.175, 16.81], [8.114, 3.986, 14.692], [0.854, 1.281, 22.702], [5.542, 9.46, 15.375], [6.104, 4.78, 22.7], [7.684, 3.053, 17.082], [4.87, 4.585, 18.714], [7.874, 9.79, 13.78], [2.522, 10.27, 16.798], [3.727, 3.949, 14.081], [3.422, 10.143, 14.205], [9.696, 6.674, 18.345], [7.018, 1.579, 14.964], [6.567, 2.677, 12.801], [9.219, 5.731, 12.963]]}, "structure_after_r2SCAN": {"cell_angstrom": [10.5, 10.5, 28.0], "elements": "O Si O Si O O O O O O Si O Si O O O O Si O Si O O O Si O O Si O O O O Si Si Si O O Si O Si O O O O O O O Si Si Si O Si O Si Si O Si O O O O Si O Si Si O O O O O O Si O O Hf O O Hf Hf Hf Hf O Hf O O Hf O Hf Hf Hf Hf O Hf O O O Hf O O Hf Hf O O O O O O O O O O O Hf Hf O O O O O Hf O Hf Hf O Hf Hf O O O Hf O O O O O O O Hf O O O O O O O Sr O O Sr Sr O Sr O", "tags": "01110011101001001010010001100110000011100011000111010000011110111111101121121222211212222111122112211222212212121121222121121112222112111112121111111111", "positions_angstrom": [[3.092, 1.121, 7.664], [8.973, 5.571, 11.398], [5.434, 5.583, 9.702], [6.241, 10.121, 10.724], [2.183, 6.984, 5.872], [3.866, 6.94, 7.913], [1.935, 2.193, 9.685], [10.329, 6.201, 10.678], [2.979, 0.807, 11.708], [9.058, 6.115, 8.582], [3.189, 10.026, 10.688], [5.565, 9.463, 7.505], [1.804, 0.98, 8.629], [0.131, 4.213, 8.935], [3.583, 2.873, 5.85], [0.832, 9.074, 6.511], [4.267, 1.35, 14.936], [8.568, 6.41, 7.071], [2.076, 10.119, 9.517], [7.041, 9.083, 8.067], [3.903, 4.361, 8.147], [2.875, 8.64, 11.587], [1.005, 6.893, 8.184], [4.42, 4.039, 6.632], [9.868, 6.897, 6.182], [6.081, 10.024, 12.308], [8.756, 0.959, 11.147], [9.535, 0.22, 5.503], [8.294, 2.97, 8.132], [1.028, 2.493, 12.15], [4.688, 10.156, 10.131], [8.001, 0.454, 6.036], [0.483, 0.132, 6.238], [3.167, 1.306, 6.058], [6.786, 10.088, 5.298], [8.024, 4.979, 6.449], [3.803, 4.545, 12.642], [7.506, 6.336, 11.252], [7.97, 2.31, 15.472], [7.524, 7.674, 7.313], [7.779, 2.079, 5.857], [0.487, 0.898, 7.684], [6.947, 9.04, 9.682], [3.07, 6.018, 12.685], [7.997, 10.326, 7.565], [5.934, 3.531, 6.839], [3.774, 6.914, 6.269], [9.305, 3.291, 9.394], [2.294, 2.268, 11.257], [7.632, 7.451, 14.875], [7.532, 3.424, 6.781], [5.416, 4.817, 12.256], [3.947, 5.738, 9.02], [5.308, 9.598, 5.908], [4.627, 8.132, 5.557], [0.841, 7.464, 6.66], [4.285, 0.281, 5.491], [9.605, 1.83, 10.031], [7.137, 1.036, 10.576], [9.159, 10.0, 11.556], [3.984, 2.889, 15.364], [4.343, 5.45, 5.804], [0.053, 5.87, 9.096], [5.954, 6.0, 11.178], [8.642, 4.152, 10.63], [5.026, 7.289, 11.542], [3.367, 3.496, 11.466], [2.935, 6.242, 10.181], [0.905, 0.359, 14.457], [1.712, 0.873, 5.426], [3.413, 7.098, 11.497], [9.369, 1.475, 15.491], [3.546, 2.641, 20.579], [6.541, 7.828, 16.69], [5.232, 6.386, 17.371], [8.746, 7.887, 22.534], [0.503, 0.089, 16.489], [10.043, 2.636, 22.162], [2.132, 7.888, 21.061], [4.795, 2.636, 22.163], [6.266, 9.636, 20.771], [5.684, 0.254, 16.304], [5.146, 9.149, 17.729], [8.795, 6.136, 20.576], [8.61, 9.793, 18.357], [8.746, 0.889, 22.533], [10.043, 6.136, 22.161], [10.044, 9.635, 22.162], [7.38, 0.886, 21.058], [8.893, 2.593, 18.53], [2.622, 7.868, 18.882], [3.414, 2.628, 18.497], [8.732, 1.823, 12.578], [8.795, 9.635, 20.576], [3.497, 7.889, 22.537], [6.294, 4.499, 17.425], [10.049, 0.941, 18.07], [3.496, 4.393, 22.538], [2.13, 4.39, 21.062], [3.461, 6.011, 18.35], [10.056, 9.017, 17.086], [0.687, 4.387, 22.584], [3.496, 0.89, 22.536], [8.746, 4.388, 22.534], [1.018, 6.138, 20.773], [0.667, 3.493, 14.753], [8.797, 2.637, 20.575], [5.94, 7.886, 22.582], [5.31, 3.607, 15.897], [6.268, 2.636, 20.773], [2.774, 2.986, 16.477], [4.794, 9.636, 22.163], [1.095, 4.444, 16.418], [7.673, 7.987, 18.617], [5.939, 0.886, 22.584], [7.475, 9.815, 16.688], [1.017, 2.637, 20.774], [1.018, 9.638, 20.774], [7.381, 4.386, 21.058], [7.614, 0.932, 18.988], [2.13, 0.888, 21.062], [8.632, 5.704, 14.869], [10.24, 3.851, 17.762], [7.38, 7.887, 21.058], [3.397, 9.713, 18.396], [2.45, 5.863, 16.704], [4.612, 1.189, 17.767], [3.546, 9.638, 20.578], [4.794, 6.136, 22.162], [6.267, 6.136, 20.771], [3.546, 6.139, 20.578], [10.266, 5.893, 15.878], [2.218, 4.365, 18.895], [0.688, 7.887, 22.586], [7.633, 4.266, 18.964], [2.325, 0.938, 18.981], [-0.012, 1.998, 13.749], [7.617, 5.838, 16.714], [8.033, 3.687, 14.629], [0.688, 0.886, 22.586], [5.37, 9.122, 15.252], [5.939, 4.385, 22.584], [7.531, 2.694, 16.986], [4.727, 4.208, 18.611], [7.924, 9.528, 13.727], [2.362, 9.915, 16.666], [3.621, 3.75, 14.006], [3.188, 9.81, 14.2], [9.5, 6.282, 18.275], [6.899, 1.256, 14.863], [6.295, 2.251, 12.749], [9.242, 5.57, 12.957]]}, "run_times": ["melt and quench of 2 cells with the learned potential PET-MAD, 64 runs (152 atoms): 2,214 to 6,472 s each on 4 vCPUs (AMD EPYC, Intel Xeon).", "r²SCAN relaxation, 128 runs (152 atoms): 79 to 532 s each on 16 vCPUs (AMD EPYC, Intel Xeon).", "HSE06 single point, 4 runs (152 atoms): 392 to 471 s each on 16 vCPUs (AMD EPYC)."]}